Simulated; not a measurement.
{"formula": "Y3Cu2Al7", "space_group": "R-3m", "property": "plasma frequency and Fermi velocity", "method": {"name": "r²SCAN", "program": "The DFT code and BoltzTraP2 26.3.1", "known_error": "In our tests on 28 metals, its plasma frequencies missed the measured ones by 13% in the median and were mostly too high, most of all in the magnets Fe and FeSn, at 1.7 and 2.6 times the measured."}, "notes": ["BoltzTraP2 interpolated the bands from 290 irreducible k-points. The sums over the Fermi surface are at 300 K, without spin–orbit coupling. The plasma frequency is Drude's, unscreened. All electrons are taken to have one mean free path λ, which isn't calculated. Correlations that make electrons heavier are left out."], "structure": {"cell": {"a": 5.476, "c": 25.348}, "sites": [["Y", "3a", 0, 0, 0], ["Y", "6c", 0, 0, 0.1421], ["Cu", "6c", 0, 0, 0.3351], ["Al", "3b", 0, 0, 0.5], ["Al", "18h", 0.1639, 0.8361, 0.2552]], "relaxed_in": "r²SCAN", "starting_structure": "a calculated one from the Materials Project"}, "values": {"plasma_frequency_eV": 3.77, "rms_fermi_velocity_1e5_m_per_s": 5.03, "resistivity_times_mean_free_path_1e-16_ohm_m2": 18.9, "lowest_plasma_frequency_eV": 3.38, "highest_plasma_frequency_eV": 3.95, "resistivity_times_mean_free_path_along_best_axis_1e-16_ohm_m2": 17.1, "resistivity_times_mean_free_path_along_worst_axis_1e-16_ohm_m2": 23.6}, "ground_state": {"method": "r²SCAN", "program": "dft", "energy_above_hull_meV_per_atom": 0, "magnetic_order": "none"}, "notes_on_the_results": {"notes": ["The plasma frequency is 3.95 eV in the ab plane and 3.38 along c, with a root mean square of 3.77. On their own k-mesh, these sums have 0.39 states per eV and atom at the Fermi level.", "The resistivity times λ is 17.1 × 10⁻¹⁶ Ω m² in the ab plane and 23.6 along c, with a harmonic mean of 18.9."]}, "run_times": {"this_property": ["r²SCAN single point with band energies (12 atoms, 196 k-points, bands at 48 k-points): 17 s on 4 vCPUs (AMD EPYC).", "r²SCAN single point with band energies, 4 runs (12 atoms, 196 k-points): from 9 s (bands at 132 k-points) to 14 s (bands at 320 k-points) on 16 vCPUs (AMD EPYC), summing to 46 s.", "BoltzTraP2, band interpolation and Boltzmann transport, 3 runs (12 atoms, 5 bands): from 4 s (48 irreducible k-points) to 6 s (290 irreducible k-points) on 4 vCPUs (Intel Xeon), summing to 15 s.", "Together these used 14 vCPU-minutes."]}}